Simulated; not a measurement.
{"formula": "Ca4Ni3C4N", "space_group": "C2/m", "property": "Bader charges", "method": {"name": "r²SCAN, with Bader's analysis of the density", "program": "our DFT code", "known_error": "In our tests on over 100 crystals, our DFT code's and VASP's mean charges of an element differed by 0.01 e in the median, and by about 0.3 e at most, in perchlorates, where our DFT code's match a calculation with all the electrons."}, "notes": ["Sites are numbered by element in the order of the structure's list, and are given only where an element's atoms differ by 0.05 e or more.", "A Bader charge is not an oxidation state: in a salt it's usually smaller, and in an alloy it also counts how the atoms share the space.", "Our own script averages the atoms' charges, and gives any maximum of the density on a bond between two like atoms of a non-metal or metalloid to those atoms.", "Electrons between the atoms, as in an electride, count as an atom's unless the density has a maximum there."], "caution": "The crystal's structure or ground state is in some doubt; see the notes after the results.", "values": {"mean_charges_e": {"Ca": 1.43, "Ni": -0.15, "C": -0.95, "N": -1.45}, "charges_of_unlike_sites_e": {"Ni1": -0.02, "Ni2": -0.21, "C1": -0.9, "C2": -1.01}, "mean_basin_volumes_Å3": {"Ca": 13.7, "Ni": 18.7, "C": 15.6, "N": 10.7}}, "structure": {"cell": {"a": 10.985, "b": 3.724, "c": 9.769, "beta": 113.02}, "sites": [["Ca", "4i", 0.1003, 0, 0.4014], ["Ca", "4i", 0.2603, 0, 0.8383], ["Ni", "2a", 0, 0, 0], ["Ni", "4i", 0.4561, 0, 0.1598], ["C", "4i", 0.3269, 0, 0.386], ["C", "4i", 0.3964, 0, 0.3049], ["N", "2b", 0, 0.5, 0]], "relaxed_in": "r²SCAN", "starting_structure": "a calculated one, made by putting other elements into a structure from the Materials Project or the Crystallography Open Database and relaxing it with the learned potential PET-OMat"}, "ground_state": {"method": "r²SCAN", "program": "our DFT code", "energy_above_hull_meV_per_atom": 53, "magnetic_order": "antiferromagnetic", "kind_of_order_is_decided_in_this_method": false}, "notes_on_the_results": {"notes": ["The remaining notes are on the crystal's structure and ground state.", "The magnetic order is undecided, since the lowest states are too close to rank with confidence. DFT often gives a metal weak moments that the real one lacks, so this one's may not be real."]}, "run_times": {"this_property": ["Our DFT code, r²SCAN single point with Bader charges (24 atoms, 375 k-points, spin-polarised): 3.4 min on 16 vCPUs (AMD EPYC)."]}}